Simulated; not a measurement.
{"formula": "V2MoFe", "space_group": "Fm-3m", "property": "surface energy and work function", "of": {"face": "(1 1 1)", "terminations": ["Fe, with V at 0.86 Å beneath it as cut", "V, with Mo at 0.86 Å beneath it as cut"]}, "method": {"name": "r²SCAN on a slab", "program": "dft", "known_error": "In our r²SCAN tests on four faces of Fe and Ni, work functions were 0.25 to 1.0 eV too low, and Fe's mean surface energy matched measurement; other magnets' are untested."}, "notes": ["The slab was started in the crystal's magnetic order, and no other was tried at the face.", "The surface stress is rough: in our test on one face of a metal, it went from 0.8 to 1.9 N/m with the mesh and the thickness.", "The moments are sizes, for each element's outermost atoms, however deep those lie. Each is within a sphere whose radius is about 0.4 of its atom's shortest bond, so a change in that bond at the face changes the value by that alone.", "The cut breaks 25.7 V–Fe (2.60 Å), 19.3 Mo–Fe (3.00 Å), 19.3 V–V (3.00 Å) and 12.8 V–Mo (2.60 Å) bonds per nm², for the two new faces together.", "The slab's two sides differ, so its energy and stress are their means, and any pair of numbers is in the order of the terminations.", "The slab is bare and stoichiometric. A learned potential (PET-OMat) chose its cut and starting positions, from which r²SCAN relaxed it, with its middle held. A reconstruction may have been missed, and no other thickness was tried.", "The remaining notes are on the crystal's structure and ground state.", "r²SCAN puts the magnetic metals Cr, Fe and Co too low in energy beside many of their compounds, so one that has been made can seem unstable, most of all where that element is among its competing phases.", "r²SCAN can give a metal moments that are too large, or that the real one lacks, and can choose the wrong order."], "values": {"mean_surface_energy_J_per_m2": 2.96, "work_function_eV": [4.16, 3.79], "mean_tensile_surface_stress_averaged_over_directions_N_per_m": 0.6, "outer_atoms_move_out_from_slab_middle_A": [{"Fe": -0.22}, {"V": -0.14}], "moment_within_spheres_of_topmost_atoms_μB": [{"Fe": 2.87, "V": 1.58, "Mo": 0.66}, {"Fe": 2.53, "V": 1.87, "Mo": 0.56}], "their_moment_within_spheres_in_the_crystal_μB": [{"Fe": 2.47, "V": 1.04, "Mo": 0.51}, {"Fe": 2.47, "V": 1.04, "Mo": 0.51}]}, "structure": {"cell": {"a": 5.996}, "sites": [["V", "8c", 0.25, 0.25, 0.25], ["Mo", "4a", 0, 0, 0], ["Fe", "4b", 0.5, 0.5, 0.5]], "relaxed_in": "r²SCAN", "starting_structure": "a calculated one from the Open Quantum Materials Database", "slab": {"atoms": 12, "thickness_A": 10.4, "surface_cell": {"a": 4.24, "b": 4.24, "gamma": 120.0}}}, "ground_state": {"method": "r²SCAN", "program": "dft", "energy_above_hull_meV_per_atom": 32, "magnetic_order": "ferrimagnetic"}, "notes_on_the_results": {"notes": ["Another cut of this face gives 3.02 J/m², as the mean of its two sides.", "Another cut of this face gives 3.04 J/m²."]}, "run_times": {"this_property": ["The learned potential PET-OMat, first guess at the structure, which DFT may not use (4 atoms): 7 s on 4 vCPUs (AMD EPYC).", "The learned potential PET-OMat, screening and relaxations of candidate slabs, 3 runs (at most 96 atoms): from 31 s (1 face) to 63 s (7 faces) on 16 vCPUs (AMD EPYC), summing to 2.1 min.", "r²SCAN relaxation in a fixed cell, 5 runs (spin-polarised, cell with vacuum): from 38 s (16 atoms, 81 k-points, 4 steps) to 65 s (12 atoms, 81 k-points, 6 steps) on 16 vCPUs (Intel Xeon), summing to 4.1 min.", "r²SCAN single point, 6 runs (spin-polarised): from 40 s (12 atoms, 169 k-points, cell with vacuum) to 2.5 min (8 atoms, 1,976 k-points) on 16 vCPUs (Intel Xeon), summing to 7.6 min.", "r²SCAN single point, 3 runs (4 atoms, spin-polarised): from 2.1 min (3,211 k-points) to 4.8 min (4,030 k-points) on 4 vCPUs (Intel Xeon), summing to 9.3 min.", "Together these used 4.3 vCPU-hours.", "These runs were for 5 cuts of its faces together."]}}